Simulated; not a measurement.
{"property": "capture of carriers at a defect's level", "host": "Hf₀.₅Zr₀.₅O₂ in hafnia's polar orthorhombic form, with Hf and Zr in alternate (001) planes", "formula": "HfZrO4", "space_group": "Pc", "defect": "F on a site of O next to La on a site of Hf", "symbol": "F_O–La_Hf", "level": "(+1/0)", "lies_on": "site 1 of O's 4 kinds (1 Hf and 2 Zr at a mean 2.11 Å in the crystal)", "series": ["Capture at the levels of F_O–La_Hf in Hf₀.₅Zr₀.₅O₂ in hafnia's polar orthorhombic form, with Hf and Zr in alternate (001) planes", "Capture at the (+1/0) level of F_O in Hf₀.₅Zr₀.₅O₂ in hafnia's polar orthorhombic form, with Hf and Zr in alternate (001) planes, alone and with a neighbouring defect", "Capture at the (+1/0) level of La_Hf in Hf₀.₅Zr₀.₅O₂ in hafnia's polar orthorhombic form, with Hf and Zr in alternate (001) planes, alone and with a neighbouring defect"], "method": "Every value is calculated by DFT, and not measured, in our plane-wave PAW DFT code. Each is under its method's name: the screened hybrid HSE06; DD-r²SCAN, which is r²SCAN with a share of 1/ε∞ = 0.205 of unscreened exact exchange; the middle-range hybrid HISS; or plain r²SCAN, whose gap is too narrow. The cell has 144 sites, on r²SCAN's lattice, with one mean-value k-point and smooth cutoffs centred on 510 eV (HSE06 and HISS) and 570 eV (DD-r²SCAN and r²SCAN). Each charge's start came from a search of many sites, shapes and spins in r²SCAN and HSE06, on an earlier build. HSE06 relaxed those starts. To find two states that a downhill path joins, one charge's structure is then given the other charge and relaxed. Each method relaxed both states at those spins, and followed each along the line through the minima, with closed shells kept unpolarised. Lower electronic states were searched for at both minima's structures, and not at the other points. The points take a looser SCF tolerance than the default, which moved a test's energy by under 0.2 meV. Where the carrier leaves its orbital on the defect, the difference of the two curves is extended as a straight line. Levels have Kumagai and Oba's correction (Phys. Rev. B 89, 195205), and count from that method's own band edges. The ions beyond the cell are added, as a second vibration that a point charge displaces, to the relaxation energies, Huang–Rhys factors, light, barriers and cross-sections. Cross-sections follow Alkauskas, Yan and Van de Walle (Phys. Rev. B 90, 075202), on each method's anharmonic curves. All take HSE06's electron–phonon coupling with the bands within 26 meV of the edge, uncorrected for the cell's charge, and a point charge's Sommerfeld factor at HSE06's harmonic mean mass. That analysis is by our own code. There is no spin–orbit coupling, dispersion term, vibrational entropy or narrowing of the gap by vibrations.", "lab_check": {"result": "This kind missed most of the marks that were set before it was compared with measurements. Only its levels passed. The figures are HSE06's, mostly for Si, Ge and GaN, and no gate oxide or silicon nitride was checked.", "levels": "Passed in HSE06 and DD-r²SCAN, and missed in the other two. 55 of 57 were found, and missed by 0.13 eV on average (10% of the gap), and by up to 0.67. DD-r²SCAN's missed by 0.13, HISS's by 0.18 and r²SCAN's by 0.28. Differences within a host missed by 0.14 eV, which is 90% of their mean size, though those over 0.2 eV had the right sign in 93% of pairs. The only three in oxides (Ga₂O₃ and ZnO) were all about 0.4 eV too shallow (34 to 71% of their depth). HSE06's gaps of GaN and AlN are 8% too narrow, and the other hybrids' 5 to 16% too wide. Oxides' gaps may be further off.", "relaxation_energies": "Missed. 20 were too large by 0.17 eV on average (53% of the measured mean), as an offset and not a factor, and the other hybrids' were larger still. In GaN about 0.07 eV of that comes from how the measured ones are defined. Changes within a host were good to 28%, and those over 0.1 eV had the right sign in 96% of pairs. Ten phonon energies were 37% too low, largely as they leave out the ions beyond the cell.", "light": "Missed. All 16 energies were too low, by 0.45 eV on average (17%; DD-r²SCAN's missed by 12% and HISS's by 11%) and by up to 1.3 in ZnO, though changes over 0.2 eV within a host all had the right sign. Ten widths in GaN were within 11% on average, but their order was unreliable.", "cross_sections": "Missed badly. 30 of 44 got a value. The 16 that release under three times their relaxation energy were off by a median factor of 10, and by up to 10⁵. The other 14 were off by a median factor of about 6,000, and by up to 10¹⁰ or more, nearly all too low, as were all 7 at attractive centres.", "barriers": "Missed. The cross-sections' own had a value for only 11, which missed by 0.02 eV on average, or as much as their size. Of the 16 classical barriers on the curves, 8 were under 0.1 eV, and the rest were 0.12 to 2.3 eV. So a high barrier or a small cross-section here doesn't show that the real capture is slow."}, "known_error": "A random sample, of 69 levels of 25 defects, was repeated in HSE06 in a cell about twice as large, at one k-point. In gaps over 2 eV the levels moved by 0.3% of the gap on average, the relaxation energies by 1.5% of their mean and the barriers by 5% of theirs. In narrower gaps those were 1.3%, 7% and 27%, the last mostly in a few cases. Cross-sections typically moved under twofold, but at worst by over 10⁵ (in Ge). By the later, fuller set of those repeats, about one in nine distances between the minima, and one in seven Huang–Rhys factors, moved by 10% or more. Searching 26 crossings in all coordinates changed their barriers by about 20% of their mean, and lowered 5 by over 0.1 eV. In a small cell, VASP's HSE06 repeated 172 sums of the two relaxation energies to 0.3% of their mean in the wider gaps, and to 0.5% in the narrower. In one more it ended in another electronic state, and was 55% higher. A barrier that rests on an extended curve is rough. Searching 61 defects again, with three times the random moves, found a lower state at 7 of their 183 stable charges (4%).", "definitions": "Q is the mass-weighted distance along the straight line from the higher charge's minimum (x = 0) to the lower's (x = 1). A charge's relaxation energy is its energy at the other's structure above its own minimum. Its phonon energy is from the cell's curvature along Q about that minimum, and its Huang–Rhys factor counts the phonons in its relaxation. A barrier on the curves is the least classical energy at which the two states meet, with the carrier at its band's edge. Tunnelling or a crossing off the line can make a real activation energy far lower, and a repulsive centre's field adds to it. Marcus's is (released − λ)²/4λ, for the mean relaxation energy λ, where the two are within twofold. A capture is inverted if it releases more than the final charge's relaxation energy. Light's energies are vertical ones, between the level and that band's edge. They're given where they lie in the gap and both charges keep the carrier on the defect, and don't show that it glows. A width is at half height, for a Gaussian. It takes one vibration along the line for all those in the cell, and so is narrower than they would give wherever soft and stiff ones both take part. A cross-section is for direct capture by many phonons alone, into one final structure, and is the coefficient over √(3kT/m), with the density-of-states mass. It leaves out capture through excited or hydrogen-like states, other vibrations, Auger capture and light, so a real one can be far larger. The carrier is taken to be in its band, though many oxides trap holes by themselves. A host's atom between the sites, with an empty site beside it, has sometimes just swung aside by about 1 Å, with its bonds whole. A small v is a vacancy.", "notes_with_values_in_HSE06_unless_they_name_another_method": ["In this host HSE06 traps a hole with no defect, about 0.35 eV from its band's edge. So a defect binds one only by as much as its level is deeper than that.", "Some of these results are doubtful; see the notes after them."], "band_gap_eV": {"HSE06": 5.62, "DD-r²SCAN": 6.33, "HISS": 6.49, "r²SCAN": 4.47}, "level_above_valence_band_eV": {"HSE06": 0.62, "DD-r²SCAN": 0.98, "HISS": 1.04, "r²SCAN": 0.03}, "distance_between_the_minima_u½Å": {"HSE06": 3.07, "DD-r²SCAN": 3.07, "HISS": 3.12, "r²SCAN": 2.69}, "longest_move_of_an_atom_Å": {"HSE06": 0.24, "DD-r²SCAN": 0.24, "HISS": 0.25, "r²SCAN": 0.21}, "part_of_each_relaxation_energy_from_ions_beyond_the_cell_eV": 0.29, "states": [{"charge": 1, "net_spin_μB": 1, "structure_in_HSE06": "One F lies 0.30 Å from a 3-fold site of O, with 2 Zr at 2.12 to 2.21 Å, 1 La at 2.45 Å and 4 O at 2.60 to 2.64 Å. One La lies on a 7-fold site of Hf, with 7 O at 2.29 to 2.98 Å and 1 F at 2.45 Å. Those two atoms are 2.45 Å apart.", "relaxation_is_a_rough_one_from_an_extended_curve_in": "HSE06, DD-r²SCAN and r²SCAN", "relaxation_energy_eV": {"HSE06": 1.1, "DD-r²SCAN": 1.19, "HISS": 1.31, "r²SCAN": 0.75}, "phonon_energy_meV": {"HSE06": 30, "DD-r²SCAN": 32, "HISS": 33, "r²SCAN": 25}, "Huang_Rhys_factor": {"HSE06": 30.0, "DD-r²SCAN": 32.0, "HISS": 35.0, "r²SCAN": 22.0}}, {"charge": 0, "net_spin_μB": 0, "structure_in_HSE06": "One F lies 0.31 Å from a 3-fold site of O, with 2 Zr at 2.12 to 2.20 Å, 1 La at 2.45 Å and 4 O at 2.60 to 2.65 Å. One La lies on a 7-fold site of Hf, with 7 O at 2.22 to 3.00 Å and 1 F at 2.45 Å. Those two atoms are 2.45 Å apart.", "relaxation_energy_eV": {"HSE06": 1.57, "DD-r²SCAN": 1.62, "HISS": 1.75, "r²SCAN": 1.19}, "phonon_energy_meV": {"HSE06": 33, "DD-r²SCAN": 34, "HISS": 34, "r²SCAN": 32}, "Huang_Rhys_factor": {"HSE06": 42.0, "DD-r²SCAN": 43.0, "HISS": 46.0, "r²SCAN": 32.0}}], "electron_capture": {"reaction": "F_O–La_Hf(+1) + e⁻ → F_O–La_Hf(0)", "centre": "attractive", "energy_released_eV": {"HSE06": 4.99, "DD-r²SCAN": 5.35, "HISS": 5.45, "r²SCAN": 4.44}, "Marcus's_barrier_eV": {"HSE06": "over 2.5", "DD-r²SCAN": "over 2.5", "HISS": "over 2.5", "r²SCAN": "over 2.5"}, "emitted_light_eV": {"HSE06": 3.42, "DD-r²SCAN": 3.72, "HISS": 3.71, "r²SCAN": 3.25}, "its_width_at_0_K_eV": {"HSE06": 0.64, "DD-r²SCAN": 0.65, "HISS": 0.68, "r²SCAN": 0.59}, "doubts_on_the_cross_section": "In HSE06 the capture releases over three times its relaxation energy, where one vibration gives far too little, and other routes usually take over. An attractive centre often captures much faster through its hydrogen-like states.", "direct_multiphonon_cross_section_at_300_K_cm²": {"HSE06": "under 1e-24", "DD-r²SCAN": "under 1e-24", "HISS": "under 1e-24", "r²SCAN": "under 1e-24"}, "in_HSE06": {"coupling_eV_per_u½Å": 0.024, "coupling_taken_at": "F_O–La_Hf(+1)", "Sommerfeld_factor_at_300_K": 9.2}}, "hole_capture": {"reaction": "F_O–La_Hf(0) + h⁺ → F_O–La_Hf(+1)", "centre": "neutral", "energy_released_eV": {"HSE06": 0.62, "DD-r²SCAN": 0.98, "HISS": 1.04, "r²SCAN": 0.03}, "barrier_rests_on_an_extended_curve_in": "HSE06, DD-r²SCAN and r²SCAN", "barrier_on_the_curves_eV": {"HSE06": 0.07, "DD-r²SCAN": 0.01, "HISS": 0.02}, "Marcus's_barrier_eV": {"HSE06": 0.09, "DD-r²SCAN": 0.03, "HISS": 0.04, "r²SCAN": 0.23}, "absorbed_light_that_frees_the_carrier_eV": {"HSE06": 2.19, "DD-r²SCAN": 2.61, "HISS": 2.79, "r²SCAN": 1.22}, "direct_multiphonon_cross_section_at_300_K_cm²": {"HSE06": 1.3e-15, "DD-r²SCAN": 8.8e-15, "HISS": 6.9e-15, "r²SCAN": 6.8e-18}, "its_range_among_the_hybrids_in_decades": 0.8, "in_HSE06": {"coupling_eV_per_u½Å": 0.021, "coupling_taken_at": "F_O–La_Hf(+1)", "Sommerfeld_factor_at_300_K": 1.0, "coefficient_at_300_K_cm³_per_s": 9.9e-09, "cross_section_cm²": {"150 K": 1e-15, "450 K": 1.6e-15}, "its_activation_energy_near_300_K_eV": 0.01}}, "agreement_between_methods": {"the_level_lies": {"in the gap's lower half": "HSE06, DD-r²SCAN, HISS and r²SCAN"}, "the_lower_barrier_on_the_curves_is": {"the hole's": "HSE06, DD-r²SCAN, HISS and r²SCAN"}, "the_electron's_capture_is": {"inverted": "HSE06, DD-r²SCAN, HISS and r²SCAN"}, "the_hole's_capture_is": {"not inverted": "HSE06, DD-r²SCAN, HISS and r²SCAN"}, "range_of_λ_among_the_hybrids_as_percent_of_its_mean": 14}, "atoms_in_HSE06": {"orbital_that_takes_the_carrier": "By Löwdin's projections at x = 0.5 and one k-point, which can make like atoms differ, it has 41% on O2 (mostly p), 30% on O11 (mostly p) and 6% on La1 (mostly p), and 11% on the half of the atoms that is furthest from the defect.", "bonds_and_near_distances_that_change_most_Å_from_+1_to_0": ["O2–O11 2.07 → 2.40", "Zr4–O11 2.205 → 2.071", "O2–La1 2.316 → 2.216", "O14–Zr3 2.160 → 2.261", "Zr3–O2 2.108 → 2.015", "Hf1–O13 2.048 → 2.120", "O2–Hf1 2.103 → 2.047"], "columns": "atom | place at x = 0, in Å from the defect's middle | move to x = 1, in Å | moments at x = 0 and 1, in μB | Bader charges likewise", "nearest_atoms": ["F1 | 0.34 0.48 1.07 | 0.00 -0.02 0.01 | 0.00 0.00 | -0.82 -0.82", "La1 | -0.34 -0.48 -1.07 | 0.01 -0.04 0.01 | 0.05 0.00 | 2.22 2.20", "Zr1 | -0.65 2.28 1.58 | 0.00 -0.01 -0.01 | 0.00 0.00 | 2.75 2.75", "Zr2 | 2.19 -0.62 1.58 | 0.00 -0.01 0.00 | 0.00 0.00 | 2.74 2.74", "O1 | -1.70 -1.68 0.34 | -0.01 -0.02 0.02 | 0.00 0.00 | -1.37 -1.37", "O2 | -1.14 1.57 -1.80 | -0.04 -0.22 -0.08 | 0.48 0.00 | -1.04 -1.35", "O3 | 1.61 0.53 -1.86 | 0.02 -0.01 0.00 | 0.00 0.00 | -1.36 -1.36", "O4 | -1.92 -1.68 -2.37 | -0.02 -0.03 0.01 | 0.00 0.00 | -1.38 -1.38", "O5 | 0.92 -2.04 -2.36 | 0.01 -0.03 -0.01 | 0.00 0.00 | -1.38 -1.39", "O6 | 1.08 -1.89 0.31 | 0.03 -0.04 0.03 | 0.01 0.00 | -1.37 -1.37", "O7 | 1.53 0.41 3.38 | 0.00 0.00 0.01 | 0.00 0.00 | -1.37 -1.38", "O8 | -2.20 1.05 0.69 | 0.00 0.01 -0.01 | 0.00 0.00 | -1.39 -1.39", "O9 | 2.89 1.09 0.75 | 0.00 -0.01 0.00 | 0.00 0.00 | -1.37 -1.37", "O10 | -1.13 1.13 3.31 | 0.00 0.00 -0.01 | 0.00 0.00 | -1.38 -1.38", "Hf1 | -2.99 2.15 -0.97 | 0.11 0.03 -0.10 | 0.00 0.00 | 2.78 2.78", "Zr3 | -0.49 2.17 -3.71 | -0.07 -0.02 0.10 | 0.00 0.00 | 2.72 2.73", "O11 | -1.80 3.48 -2.26 | -0.03 0.15 -0.05 | 0.38 0.00 | -1.14 -1.38", "O12 | 4.20 1.14 -1.75 | 0.00 0.01 0.01 | 0.00 0.00 | -1.38 -1.38", "O13 | -4.27 3.14 0.28 | 0.03 -0.02 -0.03 | 0.00 0.00 | -1.38 -1.39", "O14 | 1.05 3.12 -4.88 | 0.00 0.01 0.02 | 0.00 0.00 | -1.39 -1.39", "Zr4 | -3.22 4.51 -3.59 | 0.03 0.00 0.01 | 0.02 0.00 | 2.74 2.74", "O15 | 6.80 0.42 -1.77 | 0.00 0.01 0.00 | 0.00 0.00 | -1.38 -1.38"]}, "curves_in_HSE06": {"columns": "x | Q in u½Å | the cell's energy in eV above its own minimum, of F_O–La_Hf(+1) | of F_O–La_Hf(0). Brackets mark a point that the curve leaves out, as one charge's electrons are changing their state there or before it, and a dash one that wasn't obtained.", "points": ["-1.41 | -4.31 | 2.613 | (7.806)", "-1.06 | -3.26 | 1.419 | 5.805", "-0.72 | -2.21 | 0.621 | 3.988", "-0.38 | -1.17 | 0.164 | 2.516", "0.00 | 0.00 | 0.000 | 1.284", "0.25 | 0.77 | 0.062 | 0.712", "0.50 | 1.53 | 0.231 | 0.312", "0.75 | 2.30 | 0.473 | 0.077", "1.00 | 3.07 | (0.687) | 0.000", "1.34 | 4.10 | (0.826) | 0.136", "1.71 | 5.23 | – | 0.597", "2.08 | 6.39 | – | 1.399", "2.48 | 7.61 | – | 2.599"]}, "host_crystal": {"primitive_cell_Å": ["0.0000 5.0511 0.0000", "-0.0077 0.0000 5.0781", "5.2654 0.0000 -0.0080"], "supercell_matrix": [[-2, 1, -1], [1, -2, -1], [-1, -2, 1]], "nearest_image_Å": 12.5, "means_over_directions_in_r²SCAN": {"optical_permittivity": 4.88, "static_permittivity": 23.6, "mean_longitudinal_optical_phonon_meV": 83}, "masses_of_one_band_and_valley_in_HSE06": {"electron": {"density_of_states": 1.8, "harmonic_mean": 1.8}, "hole": {"density_of_states": 2.5, "harmonic_mean": 1.7}}}, "notes_on_the_results": {"notes_with_values_in_HSE06_unless_they_name_another_method": ["The search for starts, in HSE06 or r²SCAN, met a state well under its own lowest F_O–La_Hf(+1), at this charge or another, in which the host had rearranged further or another defect had formed. That state wasn't taken as a start.", "This F_O–La_Hf(0) lies 0.03 eV above the lowest that was found at that charge, which lies on site 2 of O's 4 kinds (2 Hf and 1 Zr at a mean 2.11 Å in the crystal). The level between the two charges' lowest states, which needs a change of site, is at 0.60 eV from the valence band's edge.", "With no defect, this host traps two holes in HSE06 as an O–O bond, and this level is little deeper than that, if at all. "]}, "run_times": ["HSE06 relaxation and search for lower electronic states in our DFT code, 3 runs (144 atoms): 31 to 36 s each on one H100.", "HSE06 in our DFT code: both charges' relaxations, the points of both curves, and the searches for lower electronic states (144 atoms): 254 s on one H100.", "HSE06 relaxation of the perfect supercell, and band edges in the primitive cell, in our DFT code (144 atoms): 24 s on one H200.", "HSE06 electron–phonon couplings with the band edges in our DFT code (144 atoms): 147 s on one H100.", "DD-r²SCAN in our DFT code: both charges' relaxations, the points of both curves, and the searches for lower electronic states (144 atoms): 418 s on one H100.", "DD-r²SCAN relaxation of the perfect supercell, and band edges in the primitive cell, in our DFT code (144 atoms): 31 s on one H200.", "HISS in our DFT code: both charges' relaxations, the points of both curves, and the searches for lower electronic states (144 atoms): 358 s on one H100.", "HISS relaxation of the perfect supercell, and band edges in the primitive cell, in our DFT code (144 atoms): 34 s on one H200.", "r²SCAN in our DFT code: both charges' relaxations, the points of both curves, and the searches for lower electronic states (144 atoms): 1,228 s on 32 vCPUs (AMD EPYC 9755).", "r²SCAN relaxation of the perfect supercell, and band edges in the primitive cell, in our DFT code (144 atoms): 30 s on 32 vCPUs (AMD EPYC)."]}